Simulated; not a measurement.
{"formula": "V2ZnAl", "space_group": "P4/mmm", "property": "orbital make-up of the electronic states", "method": {"name": "r²SCAN, with Löwdin's projections of the states", "program": "our DFT code", "known_error": "In our tests on 61 crystals, our DFT code and VASP agreed within 0.05 eV on a centre and 1 point on a share nine times in ten, but another choice of orbitals often changes a share by 10 to 60% of itself, and typically moves a centre by 0.1 eV, or by 0.3 for an early metal's d and 0.7 for a metal's p."}, "notes": ["Our DFT code projects the states on free atoms' orbitals, made orthogonal by Löwdin's method, and our own script averages over energy, so counts and shares are approximate.", "A shell's centre is the mean energy of the middle 80% of its filled states, over all its element's atoms, and its marks are the means around their 10% and 90% points. Its count includes its share of the bonds, so a formally empty shell has one too.", "In our tests against measurement (in arXiv:1505.05245 and arXiv:2007.11150), r²SCAN put the d states of Zn and Cd 1.6 to 3.2 eV too high.", "Energies are from the Fermi level, and states are counted down to −17 eV. A shell may have gaps between its marks, so its centre is a mean and needn't be a level. Weight in a distant band can pull a mark far out, and the centre too.", "Densities of states are of both spins, and are converged to about 5%, except beside narrow peaks and in dips. Those at the Fermi level are averaged over about 0.1 eV, so beside a steep edge they take in its tail.", "The rest of the states lies in shells that aren't named, such as most elements' outer s, or in no orbital, as between the atoms. Most metals' empty p shells aren't projected on, so their neighbours' counts and shares take in part of that weight.", "The remaining notes are on the crystal's structure and ground state.", "r²SCAN can give a metal moments that are too large, or that the real one lacks, and can choose the wrong order.", "r²SCAN's large moments on V made several metals' volumes over 5% too large in our tests."], "structure": {"cell": {"a": 2.666, "c": 8.027}, "sites": [["V", "2g", 0, 0, 0.2525], ["Zn", "1c", 0.5, 0.5, 0], ["Al", "1d", 0.5, 0.5, 0.5]], "relaxed_in": "r²SCAN", "starting_structure": "a calculated one from the Alexandria database"}, "values": {"filled_shells": {"V 3d": {"electrons_per_atom": 4.1, "centre_eV": -1.85, "lower_mark_eV": -3.9, "upper_mark_eV": -0.8}, "Zn 3d": {"electrons_per_atom": 9.9, "centre_eV": -7.53, "lower_mark_eV": -7.9, "upper_mark_eV": -7.1}, "Al 3p": {"electrons_per_atom": 2.5, "centre_eV": -3.89, "lower_mark_eV": -7.7, "upper_mark_eV": -1.6}}, "states_at_the_fermi_level_per_eV_per_atom": 0.33, "mean_states_per_eV_per_atom_in_ranges_from_the_fermi_level": {"−1.5 to 0 eV": 0.63, "−0.3 to 0 eV": 0.33, "0 to 0.3 eV": 0.36, "0 to 1.5 eV": 0.86}, "shares_at_the_fermi_level_percent": {"V 3d": 76, "Al 3p": 7, "the rest": 17}, "states_at_the_fermi_level_per_eV_per_atom_of_its_element": {"V 3d": 0.5, "Zn 3d": 0.007, "Al 3p": 0.088}}, "ground_state": {"method": "r²SCAN", "program": "our DFT code", "energy_above_hull_meV_per_atom": 0, "magnetic_order": "antiferromagnetic"}, "notes_on_the_results": {"notes": ["Within 1.5 eV of the Fermi level the density of states, per eV and atom and averaged over about 0.1 eV, is highest (1.35) at +1.15 eV. Within 1.5 eV of the Fermi level it is lowest (0.19) at −0.55 eV."]}, "run_times": {"this_property": ["Our DFT code, r²SCAN single point with density of states (8 atoms, 500 k-points, 2,312-point k-mesh for the density of states, spin-polarised): 14 s on 16 vCPUs (Intel Xeon)."]}}